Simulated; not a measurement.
{"formula": "Cs2TeS2", "space_group": "Cmc2_1", "property": "orbital make-up of the electronic states", "method": {"name": "r²SCAN+rVV10, with Löwdin's projections of the states", "program": "our DFT code", "known_error": "In our tests on 61 crystals, our DFT code and VASP agreed within 0.05 eV on a centre and 1 point on a share nine times in ten, but another choice of orbitals often changes a share by 10 to 60% of itself, and typically moves a centre by 0.1 eV, or by 0.3 for an early metal's d and 0.7 for a metal's p."}, "notes": ["Our DFT code projects the states on free atoms' orbitals, made orthogonal by Löwdin's method, and our own script averages over energy, so counts and shares are approximate.", "A shell's centre is the mean energy of the middle 80% of its filled states, over all its element's atoms, and its marks are the means around their 10% and 90% points. Its count includes its share of the bonds, so a formally empty shell has one too.", "Energies are from the valence-band top, and states are counted down to −17 eV. A shell may have gaps between its marks, so its centre is a mean and needn't be a level. Weight in a distant band can pull a mark far out, and the centre too.", "The shares of the highest filled and the lowest empty state are means over any states that are degenerate with them. Those within 0.3 eV can differ, since a flatter band nearby can outweigh that state.", "The rest of the states lies in shells that aren't named, such as most elements' outer s, or in no orbital, as between the atoms. Most metals' empty p shells aren't projected on, so their neighbours' counts and shares take in part of that weight.", "The empty d shell of Cs isn't projected on, so the other atoms' shares take in part of that weight.", "These states are calculated without spin–orbit coupling, which would split Cs 5p and Te 5p.", "The remaining notes are on the crystal's structure and ground state.", "The gap in r²SCAN+rVV10 is typically 20 to 30% too narrow, by our tests."], "structure": {"cell": {"a": 7.736, "b": 11.32, "c": 8.122}, "sites": [["Cs", "4a", 0, 0.0687, 0], ["Cs", "4a", 0, 0.3979, 0.196], ["Te", "4a", 0, 0.2803, 0.6526], ["S", "8b", 0.2377, 0.3344, 0.8304]], "relaxed_in": "r²SCAN+rVV10", "starting_structure": "a calculated one, made by putting other elements into a structure from the Materials Project or the Crystallography Open Database and relaxing it with the learned potential PET-OMat"}, "values": {"filled_shells": {"Cs 5p": {"electrons_per_atom": 6.0, "centre_eV": -8.42, "lower_mark_eV": -8.8, "upper_mark_eV": -8.1}, "Te 5s": {"electrons_per_atom": 1.8, "centre_eV": -11.21, "lower_mark_eV": -13.9, "upper_mark_eV": -6.7}, "Te 5p": {"electrons_per_atom": 3.9, "centre_eV": null, "lower_mark_eV": null, "upper_mark_eV": -0.3}, "S 3p": {"electrons_per_atom": 4.9, "centre_eV": -2.04, "lower_mark_eV": -4.9, "upper_mark_eV": -0.7}}, "shares_within_0.3_eV_of_the_valence_band_top_percent": {"S 3p": 52, "Te 5p": 42, "Te 5s": 1, "the rest": 5}, "shares_within_0.3_eV_of_the_conduction_band_bottom_percent": {"Te 5p": 41, "S 3p": 36, "Te 5s": 6, "the rest": 17}, "shares_of_the_highest_filled_state_percent": {"S 3p": 53, "Te 5p": 42, "Te 5s": 1, "the rest": 3}, "shares_of_the_lowest_empty_state_percent": {"Te 5p": 39, "S 3p": 34, "Te 5s": 8, "the rest": 19}}, "ground_state": {"method": "r²SCAN+rVV10", "program": "our DFT code", "energy_above_hull_meV_per_atom": 0, "magnetic_order": "none"}, "notes_on_the_results": {"notes": ["Part of Te 5p lies far down, among the s bands, which pull its lower mark down to −8.0 eV, and can pull its centre too, which comes out at −3.01 eV, so neither is given as a value.", "The highest energy at which Cs 5p holds most of the states is −7.97 eV, and the next band begins 3.45 eV above that."]}, "run_times": {"this_property": ["Our DFT code, r²SCAN+rVV10 single point with density of states (10 atoms, 48 k-points, 567-point k-mesh for the density of states): 52 s on 16 vCPUs (Intel Xeon)."]}}